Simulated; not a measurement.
{"formula": "SrIn5Al", "space_group": "P4/mmm", "property": "electric field gradients and quadrupole couplings", "method": {"name": "r²SCAN", "program": "dft", "known_error": "In our tests on 74 crystals, 83 quadrupole couplings of various elements lay typically 10% from the measured ones, and within 25% four times in five, though small ones can be far off."}, "notes": ["The gradients are for atoms at rest. Vzz is the tensor's principal value of largest size. A coupling is the size of eQVzz/h, for the isotope's tabulated quadrupole moment Q (Stone, IAEA, INDC(NDS)-0833, 2021). A site's number counts its element's sites in the structure's order.", "Spin–orbit coupling is left out, which can move the gradients at and beside In. In our tests it moved some heavy elements' by next to nothing, and Bi's in Bi₂Se₃ by over half.", "At Sr, In1 and In2, a coarser mesh of k-points may change the gradient by up to a quarter, or by 0.04 × 10²¹ V/m² where it is small."], "caution": "Some of these results are doubtful; see the notes after them.", "structure": {"cell": {"a": 4.933, "c": 7.709}, "sites": [["Sr", "1a", 0, 0, 0], ["In", "1c", 0.5, 0.5, 0], ["In", "4i", 0, 0.5, 0.2982], ["Al", "1b", 0, 0, 0.5]], "relaxed_in": "r²SCAN", "starting_structure": "a calculated one from the Alexandria database"}, "values": {"sites": {"Sr": {"Vzz_1e21_V_per_m2": 0.68, "asymmetry": 0.0, "isotope": "87Sr", "quadrupole_coupling_size_MHz": 5.01, "highest_NQR_line_MHz": 0.836}, "In1": {"Vzz_1e21_V_per_m2": 7.28, "asymmetry": 0.0, "isotope": "115In", "quadrupole_coupling_size_MHz": 136, "highest_NQR_line_MHz": 22.6}, "In2": {"Vzz_1e21_V_per_m2": 11.3, "asymmetry": 0.03, "isotope": "115In", "quadrupole_coupling_size_MHz": 211, "highest_NQR_line_MHz": 35.2}, "Al": {"Vzz_1e21_V_per_m2": -0.14, "asymmetry": 0.0, "Vzz_axis": "along c", "isotope": "27Al", "quadrupole_coupling_size_MHz": 0.495, "highest_NQR_line_MHz": 0.148}}}, "ground_state": {"method": "r²SCAN", "program": "dft", "energy_above_hull_meV_per_atom": 85, "magnetic_order": "none"}, "notes_on_the_results": {"notes": ["At Al, a coarser mesh of k-points changes the gradient by 14%.", "By Löwdin's projections, Al's p orbital along the axis of Vzz holds 0.71 electrons, and the two across it 0.70 each on average. These counts move charge from anions to cations, so they compare only between sites with like neighbours, and to about 0.03 electron. In our tests an imbalance of under 0.2 electron followed the gradient poorly."]}, "run_times": {"this_property": ["r²SCAN single point with electric field gradients (7 atoms, 2,016 k-points): 20 s on 16 vCPUs (Intel Xeon).", "r²SCAN single point with electric field gradients (7 atoms, 972 k-points): 25 s on 4 vCPUs (Intel Xeon).", "r²SCAN single point (7 atoms, 490 k-points): 26 s on 4 vCPUs (Intel Xeon).", "Together these used 8.7 vCPU-minutes."]}}